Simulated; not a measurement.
{"formula": "Ba5Bi2", "space_group": "C2/c", "property": "Bader charges", "method": {"name": "r²SCAN+rVV10, with Bader's analysis of the density", "program": "our DFT code", "known_error": "In our tests on over 100 crystals, our DFT code's and VASP's mean charges of an element differed by 0.01 e in the median, and by about 0.3 e at most, in perchlorates, where our DFT code's match a calculation with all the electrons."}, "notes": ["Sites are numbered by element in the order of the structure's list, and are given only where an element's atoms differ by 0.05 e or more.", "A range is over the atoms of one site, which the magnetic order or its distortion makes unlike.", "A Bader charge is not an oxidation state: in a salt it's usually smaller, and in an alloy it also counts how the atoms share the space.", "Our own script averages the atoms' charges, and gives any maximum of the density on a bond between two like atoms of a non-metal or metalloid to those atoms.", "The values leave out spin–orbit coupling.", "The remaining notes are on the crystal's structure and ground state.", "Without spin–orbit coupling, the gap in r²SCAN+rVV10 of a compound of Pb, Bi or Po can be far wider than the real one, as it is in PbTe and Bi₂Te₃.", "r²SCAN+rVV10 can choose the wrong magnetic order, or give one to a crystal that really has none."], "caution": "The crystal's structure or ground state is in some doubt; see the notes after the results.", "structure": {"cell": {"a": 18.917, "b": 7.81, "c": 9.388, "beta": 97.6}, "sites": [["Ba", "4e", 0, 0.1076, 0.25], ["Ba", "8f", 0.0887, 0.385, 0.925], ["Ba", "8f", 0.2222, 0.0838, 0.3194], ["Bi", "8f", 0.1067, 0.1863, 0.5861]], "relaxed_in": "r²SCAN+rVV10", "starting_structure": "a calculated one from the Alexandria database"}, "values": {"mean_charges_e": {"Ba": 0.79, "Bi": -1.93}, "charges_of_unlike_sites_e": {"Ba1": 0.99, "Ba2": 0.88, "Ba3": {"from": 0.48, "to": 0.71}}, "mean_basin_volumes_Å3": {"Ba": 44.1, "Bi": 61.0}, "electrons_outside_the_atoms_per_formula_unit": 0.06}, "ground_state": {"method": "r²SCAN+rVV10", "program": "our DFT code", "energy_above_hull_meV_per_atom": 27, "magnetic_order": "ferrimagnetic", "kind_of_order_is_decided_in_this_method": false}, "notes_on_the_results": {"notes": ["The density has maxima away from the nuclei, whose 0.06 electrons per formula unit belong to no atom.", "The remaining notes are on the crystal's structure and ground state.", "The magnetic order is undecided, since a rougher run with opposed spins, which are slight within the atomic spheres, ended near or below parallel spins and wasn't followed up.", "In its magnetic order, a distortion shifts atoms by up to 0.04 Å, which is averaged out in the structure that is given."]}, "run_times": {"this_property": ["Our DFT code, r²SCAN+rVV10 single point with Bader charges (14 atoms, 160 k-points, spin-polarised): 18 min on 16 vCPUs (AMD EPYC)."]}}